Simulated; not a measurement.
{"formula": "La3Pt4Au2", "space_group": "C2/m", "property": "relaxed structure and formation energy", "method": {"name": "r²SCAN", "program": "our DFT code", "known_error": "On alloys and other crystals with few anions or none in our tests, it missed measured formation enthalpies by 0.05 eV per atom and volumes by 1.5% on average. Its competing phases and elements may have used any of our builds. Put on one zero, their energies agreed within 0.13 meV per atom in nine of ten, but about one magnetic run in fifty ended in another state."}, "notes": ["The values with spin–orbit coupling rest on a further run, with no atom moved. All the others leave it out. In our tests on six compounds, our DFT code and VASP differed by 0.01 eV per atom on average in the coupling's effect on the formation energy.", "The hull is built from a list of measured and predicted phases of these elements, in the same method. Most of those were relaxed by a learned potential and then loosely by DFT, which in a few left the potential's cell as it was.", "In our tests the cohesive energies of 22 transition metals missed by 0.4 eV per atom on average, and a compound carries its elements' errors in proportion.", "The states at the Fermi level are averaged over about 0.1 eV.", "A label such as La1 counts that element's sites, in the structure's order.", "The formation energy is relative to double hcp La, fcc Pt and fcc Au.", "Our list of phases has no other structure of this formula, so none was compared."], "structure": {"cell": {"a": 11.794, "b": 4.245, "c": 9.26, "beta": 115.88}, "sites": [["La", "2a", 0, 0, 0], ["La", "4i", 0.3556, 0, 0.3095], ["Pt", "4i", 0.0683, 0, 0.4178], ["Pt", "4i", 0.2956, 0, 0.9494], ["Au", "4i", 0.3525, 0, 0.6943]], "relaxed_in": "r²SCAN", "before_relaxation": {"source": "a calculated one from the Alexandria database", "space_group": "C2/m", "cell": {"a": 11.849, "b": 4.26, "c": 9.368, "beta": 116.64}, "sites": [["La", "2a", 0, 0, 0], ["La", "4i", 0.3561, 0, 0.3084], ["Pt", "4i", 0.0694, 0, 0.4204], ["Pt", "4i", 0.2953, 0, 0.9485], ["Au", "4i", 0.3527, 0, 0.6949]]}}, "values": {"formation_energy_eV_per_atom": -1.024, "energy_above_hull_meV_per_atom": 59, "cohesive_energy_eV_per_atom": 5.62, "band_gap_eV": 0.0, "states_at_fermi_level_per_eV_per_atom": 0.44, "unenhanced_sommerfeld_coefficient_mJ_per_K2_per_mol_of_atoms": 1.04, "density_g_per_cm3": 12.67, "volume_Å3_per_atom": 23.17, "magnetic_order": "none", "formation_energy_with_spin_orbit_eV_per_atom": -0.993, "band_gap_with_spin_orbit_eV": 0.0, "states_at_fermi_level_with_spin_orbit_per_eV_per_atom": 0.46, "dimensions_of_bonding": 3, "is_polar": false, "nearest_neighbours_Å": {"Pt–Pt": 2.66, "Pt–Au": 2.7, "La–Pt": 3.09}, "neighbours": {"La1": "8 Pt (4 at 3.09, 2 at 3.59 and 2 at 3.72 Å), 4 Au at 3.35 Å and 2 La at 3.91 Å", "La2": "7 Pt at 3.09 to 3.12 Å, 4 Au (2 at 3.23, 1 at 3.46 and 1 at 3.58 Å) and 2 La at 3.68 and 3.91 Å", "Pt1": "1 Pt at 2.66 Å, 3 Au (2 at 2.70 and 1 at 3.21 Å) and 5 La (2 at 3.10, 2 at 3.12 and 1 at 3.59 Å)", "Pt2": "1 Au at 2.72 Å, 2 Pt at 2.73 Å and 5 La (3 at 3.09 and 2 at 3.11 Å)", "Au": "4 Pt (2 at 2.70, 1 at 2.72 and 1 at 3.21 Å) and 6 La at 3.23 to 3.58 Å"}, "shortest_distances_of_other_pairs_Å": {"Au–Au": 3.96}, "lowest_mixture_of_other_formulas": [{"formula": "LaPtAu", "space_group": "Pnma", "share_of_atoms": 0.667, "formation_energy_eV_per_atom": -1.041, "structure_is_from": "our own calculations"}, {"formula": "La7Pt16", "space_group": "I-42m", "share_of_atoms": 0.256, "formation_energy_eV_per_atom": -1.148, "structure_is_by_analogy": true}, {"formula": "La3Pt4", "space_group": "R-3", "share_of_atoms": 0.078, "formation_energy_eV_per_atom": -1.23, "structure_is_from": "the Materials Project"}], "energy_above_that_mixture_meV_per_atom": 59}, "notes_on_the_results": {"notes": ["DFT reaches this structure both by itself and after a learned potential has taken the relaxation's first steps. No distortion of lower symmetry was looked for, except any that an order of spins or orbitals brings, so the crystal may be unstable against one.", "No lower state came from starting with parallel spins."]}, "run_times": {"relaxation_and_ground_state": ["The learned potential PET-MAD, first guess at the structure, which DFT may not use (9 atoms): 12 s on 4 vCPUs (AMD EPYC).", "Our DFT code, r²SCAN single point, 5 runs (9 atoms): from 18 s (48 k-points, spin-polarised) to 28 s (144 k-points, spin-polarised, light settings) on 4 vCPUs (Intel Xeon), summing to 1.9 min.", "Our DFT code, r²SCAN single point (9 atoms, 480 k-points): 16 s on 16 vCPUs (Intel Xeon).", "Our DFT code, r²SCAN relaxation, 3 runs (9 atoms): from 9 s (81 k-points, 4 steps) to 26 s (192 k-points, 8 steps) on 16 vCPUs (Intel Xeon), summing to 47 s.", "Our DFT code, r²SCAN single point with band energies (9 atoms, 240 k-points, bands at 315 k-points): 35 s on 16 vCPUs (Intel Xeon).", "Our DFT code, r²SCAN single point with density of states (9 atoms, 108 k-points, 864-point k-mesh for the density of states): 15 s on 16 vCPUs (Intel Xeon).", "Our DFT code, r²SCAN+SOC single point with density of states (9 atoms, 108 k-points, 864-point k-mesh for the density of states): 53 s on 16 vCPUs (Intel Xeon).", "Together these used 52 vCPU-minutes."]}}